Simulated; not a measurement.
{"formula": "NaAgCaCl4", "space_group": "Imma", "property": "orbital make-up of the electronic states", "method": {"name": "r²SCAN+rVV10, with Löwdin's projections of the states", "program": "our DFT code", "known_error": "In our tests on 61 crystals, our DFT code and VASP agreed within 0.05 eV on a centre and 1 point on a share nine times in ten, but another choice of orbitals often changes a share by 10 to 60% of itself, and typically moves a centre by 0.1 eV, or by 0.3 for an early metal's d and 0.7 for a metal's p."}, "notes": ["Our DFT code projects the states on free atoms' orbitals, made orthogonal by Löwdin's method, and our own script averages over energy, so counts and shares are approximate.", "A shell's centre is the mean energy of the middle 80% of its filled states, over all its element's atoms, and its marks are the means around their 10% and 90% points. Its count includes its share of the bonds, so a formally empty shell has one too.", "Energies are from the valence-band top, and states are counted down to −12 eV, or −17 for Cl 3p. A shell may have gaps between its marks, so its centre is a mean and needn't be a level. Weight in a distant band can pull a mark far out, and the centre too.", "The shares of the highest filled and the lowest empty state are means over any states that are degenerate with them. Those within 0.3 eV can differ, since a flatter band nearby can outweigh that state.", "The empty d shell of Ca is projected on for the shares, and not for the counts.", "The d shell of Ca is wide enough to take in part of the neighbours' states, so its weight in the filled states can be too high.", "The remaining notes are on the crystal's structure and ground state.", "r²SCAN+rVV10 puts Cu's and Ag's filled d levels too high, so such a compound's gap is typically 1 to 2 eV too narrow, and can close."], "caution": "Some of these results are doubtful; see the notes after them.", "values": {"filled_shells": {"Ag 4d": {"electrons_per_atom": 9.9, "centre_eV": -1.21, "lower_mark_eV": -2.9, "upper_mark_eV": -0.2}, "Cl 3p": {"electrons_per_atom": 5.7, "centre_eV": -2.18, "lower_mark_eV": -3.2, "upper_mark_eV": -0.7}}, "shares_within_0.3_eV_of_the_valence_band_top_percent": {"Ag 4d": 57, "Cl 3p": 40, "Ca 3d": 1, "the rest": 2}, "shares_within_0.3_eV_of_the_conduction_band_bottom_percent": {"Ca 3d": 6, "Cl 3p": 4, "the rest": 90}, "shares_of_the_highest_filled_state_percent": {"Ag 4d": 53, "Cl 3p": 46, "the rest": 2}, "shares_of_the_lowest_empty_state_percent": {"Ca 3d": 6, "Cl 3p": 2, "the rest": 92}}, "structure": {"cell": {"a": 7.786, "b": 8.2, "c": 11.23}, "sites": [["Na", "4c", 0.25, 0.25, 0.25], ["Ag", "4e", 0, 0.25, 0.6462], ["Ca", "4a", 0, 0, 0], ["Cl", "8h", 0, 0.0173, 0.2399], ["Cl", "8i", 0.2355, 0.25, 0.0013]], "relaxed_in": "r²SCAN+rVV10", "starting_structure": "a calculated one from the Alexandria database"}, "ground_state": {"method": "r²SCAN+rVV10", "program": "our DFT code", "energy_above_hull_meV_per_atom": 32, "magnetic_order": "none"}, "notes_on_the_results": {"notes": ["The rest of the states lies in shells that aren't named, such as most elements' outer s, or in no orbital, as between the atoms. At the conduction-band bottom it is so large that the named shells are a poor description. Most metals' empty p shells aren't projected on, so their neighbours' counts and shares take in part of that weight."]}, "run_times": {"this_property": ["Our DFT code, r²SCAN+rVV10 single point with density of states, 2 runs (14 atoms, 5×5×5 k-mesh, 10×10×10 k-mesh for the density of states): 62 to 67 s each on 16 vCPUs (Intel Xeon).", "Of these, the runs added for the analysis of the shells (methods run: r²SCAN+rVV10) used 18 vCPU-minutes.", "Of these, the runs added for the analysis of the band edges (methods run: r²SCAN+rVV10) used 17 vCPU-minutes.", "A calculation may also rest on runs that weren't added for it."]}}